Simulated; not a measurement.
{"formula": "BeAl2O4", "space_group": "Pnma", "property": "an insulator's quasiparticle gap, with spin–orbit coupling", "method": {"name": "G₀W₀ with spin–orbit coupling, starting from the crystal as relaxed in r²SCAN", "program": "dft", "run_in": "G₀W₀ from r²SCAN", "as_run": ["G₀W₀ from r²SCAN, by the DFT code, on the structure that r²SCAN relaxed in the DFT code, with the screening's full dependence on frequency and without phonons."], "in_general": "One step of many-body perturbation theory corrects the band edges, usually r²SCAN's. With elements beyond Ni, each then moves as spin–orbit coupling moves it in r²SCAN. Excitons and phonons are left out. On 23 heavy-atom crystals it missed measured gaps by 0.2 eV on average and 0.9 at worst, mostly too wide. Beyond those, CsF's was 0.8 too narrow. Copper's filled d levels make gaps about 1 eV too narrow, probably partly because our basis is incomplete. The DFT code calculates the quasiparticle levels, and r²SCAN's with and without the coupling. Our own scripts extrapolate the first in plane waves and k-points, interpolate them onto the crystal's denser bands, and add the coupling's effect.", "caveats": ["Leaving out phonons usually makes such a gap too wide, but G₀W₀ itself can fall short here, and the two errors then partly cancel: against measured gaps with the phonons' narrowing removed, G₀W₀ from r²SCAN was 0.3 eV too narrow in MgO and 0.9 in LiF.", "No parameter was fitted to measurement, but r²SCAN is G₀W₀'s usual start here because it came nearest to measured gaps in tests, which may have included this crystal."]}, "notes": ["G₀W₀ from r²SCAN, by the DFT code, on the structure that r²SCAN relaxed in the DFT code, with the screening's full dependence on frequency and without phonons.", "Leaving out phonons usually makes such a gap too wide, but G₀W₀ itself can fall short here, and the two errors then partly cancel: against measured gaps with the phonons' narrowing removed, G₀W₀ from r²SCAN was 0.3 eV too narrow in MgO and 0.9 in LiF."], "structure": {"cell": {"a": 9.403, "b": 5.473, "c": 4.422}, "sites": [["Be", "4c", 0.0925, 0.25, 0.4328], ["Al", "4a", 0, 0, 0], ["Al", "4c", 0.2726, 0.25, 0.9949], ["O", "4c", 0.0903, 0.25, 0.7868], ["O", "4c", 0.4333, 0.25, 0.241], ["O", "8d", 0.1632, 0.0157, 0.2568]], "relaxed_in": "r²SCAN", "starting_structure": "a measured one from the Crystallography Open Database"}, "values": {"band_gap_by_G₀W₀_in_eV": 9.98, "least_direct_gap_by_G₀W₀_in_eV": 9.98, "excess_of_the_least_direct_gap_over_the_band_gap_by_G₀W₀_in_eV": 0}, "notes_on_the_results": {"notes": ["Band gap by G₀W₀: 9.98 eV, direct, at Γ. No atom is heavy enough for spin–orbit coupling to matter, so it wasn't calculated.", "In r²SCAN, G₀W₀'s two edge states lie 7.35 eV apart. With bare exact exchange in place of r²SCAN's exchange and correlation they would lie 17.4 eV apart, so screening takes back 7.4 eV. The quasiparticles' weights Z are 0.83 at the top and 0.87 at the bottom.", "Convergence: 32 k-points, with the screening and the empty bands cut off at 100 eV, give an unconverged 9.44 eV. Extrapolating the mesh, from 16 and 32 points, changes that by 0.00 eV. Extrapolating the basis, by runs with harder PAW files and cutoffs of up to 260 eV on a coarser mesh, and by a remainder that is fitted to higher cutoffs in small cells, changes it by +0.54 eV. The numerical error is about ±0.09 eV, mostly from the basis."], "on_the_method": {"caveats": ["The numerical error is about ±0.09 eV, mostly from the basis."], "uncertainty_of_the_calculation": {"band gap": "0.09 eV"}}}, "run_times": {"this_calculation": ["G₀W₀@r²SCAN quasiparticle energies with their ground state, 4 runs (28 atoms): from 68 s (4 k-points, 581 bands, 100 eV screening cutoff) to 11 min (4 k-points, 1,195 bands, 165 eV screening cutoff) on 4 vCPUs (Intel Xeon), summing to 20 min.", "G₀W₀@r²SCAN quasiparticle energies with their ground state, 2 runs (28 atoms): 6.5 min (32 k-points, 581 bands, 100 eV screening cutoff) and 7.4 min (4 k-points, 2,266 bands, 260 eV screening cutoff) on 16 vCPUs (AMD EPYC).", "r²SCAN single point with band energies (28 atoms, 48 k-points, bands at 8 k-points): 8 s on 4 vCPUs (Intel Xeon).", "Together these used 5.1 vCPU-hours."]}}